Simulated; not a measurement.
{"material": "BaSn3", "space_group": "P6_3/mmc (194)", "method": "Plane-wave PAW DFT in our DFT code, on a perfect, fully ordered crystal, which may really be disordered, or stable only at another pressure or temperature. The main method, r²SCAN, relaxed it at 0 K within its space group, and searched its primitive cell for a lower electronic or magnetic state. Its Fermi surface is in r²SCAN, PBEsol, LAK (the meta-GGA of Lebeda, Aschebrock and Kümmel), HSE06 and r²SCAN with spin–orbit coupling, all from that structure and any moments, with no further search. Spin–orbit coupling is left out unless it's named. The interpolated bands were cut into sheets at a row of energies, for a thermal mean at 295 K, and Chambers's formula was summed over the electrons' semiclassical orbits on them, without magnetic breakdown. Except in any section on phonons, the scattering isn't calculated. Every state is assumed to have either the same mean free path λ or the same relaxation time, whose size then cancels from the weak-field Hall coefficient. In r²SCAN, PBEsol, LAK, HSE06 and r²SCAN with spin–orbit coupling the sheets are the program's coarser ones, since the run with the usual ones failed. The Hall tensors for assumed scattering in r²SCAN, PBEsol, LAK, HSE06 and r²SCAN with spin–orbit coupling, at 295 K, and any bands' parts of them, come instead from further runs, in which our own code summed the weak-field limit of Chambers's formula over the sheets' triangles, with no orbits. Those sheets were cut at the usual accuracy, though in PBEsol, LAK, HSE06 and r²SCAN with spin–orbit coupling without the program's optional refinement.", "definitions": "The Hall tensor R is that of E = (R B) × J, and is negative for electrons. Its mean is a third of its trace. The Hall density is 1/|eR|, from that mean, and counts the carriers only for a single round pocket. ρλ is the resistivity times an equal path, and its mean is that of the mean conductivity. The Hall mobility is the size of the mean R over the mean resistivity, so in an anisotropic metal it mixes directions. It's left out where the anisotropy is extreme, or puts it above the mobility for every choice of axes. The ballistic conductance is per area of the named plane. x lies along a, y in the plane of a and b, and z at right angles to both.", "tests": "Our tests, as shares of a Hall tensor's largest component (or of 0.5e-10 m³/C, if that is more), for assumed scattering: in the main method, finer meshes and sheets moved about 4,000 metals' tensors at 0 K by a median 0.3%, about one in 100 by over 10%, and the worst by 56%. Our own sum over the triangles stands in for the orbits where the usual sheets failed, where ρλ differs over tenfold between directions, or where the tensors at 0 and 295 K lie very far apart. In PBEsol, VASP with BoltzTraP2 repeated 131 cells of up to 8 atoms within a median 2.5% for equal paths and 5% for equal times, though a tenth were over about 20% off, and the worst 73%. The finer settings moved the mean transverse magnetoresistance at 100 T nm by a median 0.3% of itself and up to 20%, where it's over 0.001%. HSE06's k-mesh is twice as coarse as the others', and neither it nor the phonons' meshes were tested.", "lab_check": "Our Hall coefficients missed their lab check, which was fixed beforehand for equal paths. In 15 nonmagnetic compounds at room temperature, two of them silicides and none an aluminide, the main method's differed from the measured ones by a median 59%, with one sign wrong, and 5 of 14 elements' signs were wrong too. For equal times the compounds' differed by 57%, with no sign wrong. With the phonons' own scattering they differed by 39%, with no sign wrong, in the 14 that gave a value. Most of the measurements are of films or were read off figures, and three doubtful ones were left out. Other studies of three of our worst misses, which we looked for only afterwards, differ from those used by up to tenfold and lie nearer to ours, so these figures may overstate our errors up to twofold.", "series": ["The Ba–Sn system: Hall coefficients"], "doubts": ["Some of these results are doubtful; see the notes after them."], "with_the_phonons'_scattering": "Its phonons weren't calculated, so its stability is unchecked too.", "Hall_coefficient_at_295_K_for_assumed_scattering_1e-10_m3_C": {"r²SCAN": {"equal_mean_free_paths": {"field along a": -2.25, "field along c": -12.4, "mean": -5.63}, "equal_relaxation_times": {"field along a": -0.515, "field along c": -25.3, "mean": -8.78}}, "PBEsol": {"equal_mean_free_paths": {"field along a": -1.3, "field along c": -10.6, "mean": -4.39}, "equal_relaxation_times": {"field along a": -0.132, "field along c": -26.5, "mean": -8.91}}, "LAK": {"equal_mean_free_paths": {"field along a": -1.97, "field along c": -12.2, "mean": -5.39}, "equal_relaxation_times": {"field along a": -0.371, "field along c": -24.5, "mean": -8.42}}, "HSE06": {"equal_mean_free_paths": {"field along a": -2.12, "field along c": -11.2, "mean": -5.15}, "equal_relaxation_times": {"field along a": -0.484, "field along c": -24.5, "mean": -8.48}}, "r²SCAN with spin–orbit coupling": {"equal_mean_free_paths": {"field along a": -4.07, "field along c": -17.9, "mean": -8.68}, "equal_relaxation_times": {"field along a": -0.977, "field along c": -29.9, "mean": -10.6}}}, "its_mean_for_equal_paths": {"sign": "All 5 methods with a value have it negative, though they share that assumption.", "range_across_methods_1e-10_m3_C": 4.29, "as_percent_of_their_mean_size": 73.0}, "from_that_mean": {"r²SCAN": {"sign": "as of electrons", "Hall_density_1e22_per_cm3": 1.11, "Hall_density_per_atom": 0.36}, "PBEsol": {"sign": "as of electrons", "Hall_density_1e22_per_cm3": 1.42, "Hall_density_per_atom": 0.462}, "LAK": {"sign": "as of electrons", "Hall_density_1e22_per_cm3": 1.16, "Hall_density_per_atom": 0.376}, "HSE06": {"sign": "as of electrons", "Hall_density_1e22_per_cm3": 1.21, "Hall_density_per_atom": 0.394}, "r²SCAN with spin–orbit coupling": {"sign": "as of electrons", "Hall_density_1e22_per_cm3": 0.719, "Hall_density_per_atom": 0.234, "Hall_mobility_for_each_nm_of_path_cm2_V_s": 4.41}}, "by_band_in_r²SCAN_for_equal_paths": {"about": "The bands near the Fermi level, upwards in energy, but for those with next to no part. Two that a screw axis sticks together on a face of the zone count as one.", "bands": [{"percent_of_the_conductivity": 49.4, "part_of_the_mean_Hall_coefficient_1e-10_m3_C": 1.92}, {"percent_of_the_conductivity": 50.6, "part_of_the_mean_Hall_coefficient_1e-10_m3_C": -7.56}]}, "magnetoresistance": {"about": "The rise of the resistivity in a field, in % and to no finer than 0.001, for equal paths. It depends only on the field times the path. A mean is over fields and currents along x, y and z. These values have no lab check.", "transverse_mean": {"r²SCAN": {"100 T nm": 3.0, "1000 T nm": 58.0}, "PBEsol": {"100 T nm": 3.4, "1000 T nm": 66.0}, "LAK": {"100 T nm": 3.0, "1000 T nm": 60.0}, "HSE06": {"100 T nm": 3.1, "1000 T nm": 59.0}, "r²SCAN with spin–orbit coupling": {"100 T nm": 2.2, "1000 T nm": 54.0}}, "longitudinal_mean": {"r²SCAN": {"100 T nm": 1.5, "1000 T nm": 23.0}, "PBEsol": {"100 T nm": 1.8, "1000 T nm": 26.0}, "LAK": {"100 T nm": 1.5, "1000 T nm": 24.0}, "HSE06": {"100 T nm": 1.5, "1000 T nm": 23.0}, "r²SCAN with spin–orbit coupling": {"100 T nm": 1.2, "1000 T nm": 23.0}}, "in_r²SCAN_at_100_T_nm": {"field along x": {"current along x": 2.0, "current along y": 4.8, "current along z": 1.4}, "field along y": {"current along x": 4.8, "current along y": 2.2, "current along z": 1.4}, "field along z": {"current along x": 2.7, "current along y": 2.7, "current along z": 0.31}}}, "Fermi_surface": {"r²SCAN": {"rho_lambda_1e-16_ohm_m2": {"along a": 50.2, "along c": 8.49, "mean": 19.0}, "mean_speed_1e5_m_s": 10.2, "ballistic_conductance_1e15_S_m2": {"(0001)": 0.652, "(10-10)": 0.186, "(11-20)": 0.19, "(10-11)": 0.516}}, "PBEsol": {"rho_lambda_1e-16_ohm_m2": {"along a": 47.2, "along c": 8.58, "mean": 18.9}, "mean_speed_1e5_m_s": 9.37, "ballistic_conductance_1e15_S_m2": {"(0001)": 0.649, "(10-10)": 0.196, "(11-20)": 0.199, "(10-11)": 0.517}}, "LAK": {"rho_lambda_1e-16_ohm_m2": {"along a": 48.8, "along c": 8.39, "mean": 18.7}, "mean_speed_1e5_m_s": 10.4, "ballistic_conductance_1e15_S_m2": {"(0001)": 0.661, "(10-10)": 0.192, "(11-20)": 0.195, "(10-11)": 0.524}}, "HSE06": {"rho_lambda_1e-16_ohm_m2": {"along a": 49.6, "along c": 8.58, "mean": 19.1}, "mean_speed_1e5_m_s": 10.9, "ballistic_conductance_1e15_S_m2": {"(0001)": 0.646, "(10-10)": 0.188, "(11-20)": 0.191, "(10-11)": 0.512}}, "r²SCAN with spin–orbit coupling": {"rho_lambda_1e-16_ohm_m2": {"along a": 53.8, "along c": 8.68, "mean": 19.7}, "mean_speed_1e5_m_s": 9.72, "ballistic_conductance_1e15_S_m2": {"(0001)": 0.636, "(10-10)": 0.174, "(11-20)": 0.178, "(10-11)": 0.501}}}, "at_0_K": {"Hall_coefficient_1e-10_m3_C": {"r²SCAN": {"equal_mean_free_paths": {"field along a": -1.78, "field along c": -12.0, "mean": -5.18}, "equal_relaxation_times": {"field along a": -0.523, "field along c": -25.2, "mean": -8.75}}}, "largest_change_of_a_component_with_finer_meshes_and_sheets_in_r²SCAN": {"equal_mean_free_paths": {"1e-10_m3_C": 0.01, "percent_of_the_largest_component": 0.1}, "equal_relaxation_times": {"1e-10_m3_C": 0.054, "percent_of_the_largest_component": 0.2}}}, "copper_calculated_likewise": {"Hall_coefficient_at_295_K_1e-10_m3_C": {"with_the_phonons'_scattering": {"r²SCAN": -0.399, "PBEsol": -0.389, "RPBE": -0.477}, "equal_mean_free_paths": {"r²SCAN": -0.357, "PBEsol": -0.358, "LAK": -0.35, "HSE06": -0.375}, "equal_relaxation_times": {"r²SCAN": -0.452, "PBEsol": -0.453, "LAK": -0.444, "HSE06": -0.472}}, "transverse_magnetoresistance_at_100_T_nm_percent": {"r²SCAN": 0.027, "PBEsol": 0.027, "LAK": 0.027, "HSE06": 0.028}}, "structure_in_r²SCAN": {"conventional_cell": {"lengths_A": [7.3695, 7.3695, 5.5272], "angles_deg": [90.0, 90.0, 120.0]}, "primitive_vectors_A": [[7.3695, 0.0, 0.0], [-3.6847, 6.3821, 0.0], [0.0, 0.0, 5.5272]], "fractional_sites": [["Ba", 0.3333, 0.6667, 0.25], ["Ba", 0.6667, 0.3333, 0.75], ["Sn", 0.8622, 0.7243, 0.25], ["Sn", 0.2757, 0.1378, 0.25], ["Sn", 0.8622, 0.1378, 0.25], ["Sn", 0.1378, 0.2757, 0.75], ["Sn", 0.7243, 0.8622, 0.75], ["Sn", 0.1378, 0.8622, 0.75]]}, "notes_on_the_results": {"doubts": ["In HSE06 the program warned of a possible lower state, with a gap or unpaired spins, though true metals can get that warning too. None was searched for.", "In r²SCAN its ρλ differs 5.9-fold between directions, so a polycrystal's Hall coefficient can lie far from this mean."]}, "run_times": ["r²SCAN relaxation of the crystal, with a search for lower electronic states, in our DFT code (8 atoms): 46 s on 32 vCPUs (AMD EPYC).", "r²SCAN Fermi sheets at 295 K, with their orbits in a magnetic field, in our DFT code, in which at least one calculation stopped for want of memory: 28 s on 16 vCPUs (AMD EPYC).", "r²SCAN Fermi sheets at 295 K, with their orbits in a magnetic field, in our DFT code (8 atoms): 42 s on 16 vCPUs (AMD EPYC).", "r²SCAN Fermi sheets at 0 K, with their orbits in a magnetic field, in our DFT code, 2 runs (8 atoms): 30 to 73 s each on 16 vCPUs (AMD EPYC, Intel Xeon).", "PBEsol Fermi sheets at 295 K, with their orbits in a magnetic field, in our DFT code, in which at least one calculation stopped for want of memory: 49 s on 16 vCPUs (Intel Xeon).", "PBEsol Fermi sheets at 295 K, with their orbits in a magnetic field, in our DFT code (8 atoms): 39 s on 16 vCPUs (AMD EPYC).", "LAK Fermi sheets at 295 K, with their orbits in a magnetic field, in our DFT code, in which at least one calculation stopped for want of memory: 36 s on 16 vCPUs (Intel Xeon).", "LAK Fermi sheets at 295 K, with their orbits in a magnetic field, in our DFT code (8 atoms): 38 s on 16 vCPUs (AMD EPYC).", "HSE06 Fermi sheets at 295 K, with their orbits in a magnetic field, in our DFT code, in which at least one calculation stopped for want of memory: 44 s on 16 vCPUs (Intel Xeon).", "HSE06 Fermi sheets at 295 K, with their orbits in a magnetic field, in our DFT code (8 atoms): 113 s on 16 vCPUs (Intel Xeon).", "r²SCAN with spin–orbit coupling Fermi sheets at 295 K, with their orbits in a magnetic field, in our DFT code, in which at least one calculation stopped for want of memory: 100 s on 16 vCPUs (Intel Xeon).", "r²SCAN with spin–orbit coupling Fermi sheets at 295 K, with their orbits in a magnetic field, in our DFT code (8 atoms): 33 s on 16 vCPUs (AMD EPYC).", "r²SCAN Fermi sheets at 295 K, for the sum over their triangles, in our DFT code (8 atoms): 267 s on 16 vCPUs (Intel Xeon).", "PBEsol Fermi sheets at 295 K, for the sum over their triangles, in our DFT code (8 atoms): 70 s on 16 vCPUs (Intel Xeon).", "LAK Fermi sheets at 295 K, for the sum over their triangles, in our DFT code (8 atoms): 20 s on 16 vCPUs (AMD EPYC).", "HSE06 Fermi sheets at 295 K, for the sum over their triangles, in our DFT code (8 atoms): 36 s on 16 vCPUs (AMD EPYC).", "r²SCAN with spin–orbit coupling Fermi sheets at 295 K, for the sum over their triangles, in our DFT code (8 atoms): 43 s on 16 vCPUs (AMD EPYC)."]}